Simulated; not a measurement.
{"formula": "InGeAsS", "space_group": "P3m1", "property": "electric field gradients and quadrupole couplings", "method": {"name": "r²SCAN+rVV10", "program": "dft", "known_error": "In our tests on 74 crystals, 83 quadrupole couplings of various elements lay typically 10% from the measured ones, and within 25% four times in five, though small ones can be far off."}, "notes": ["The gradients are for atoms at rest. Vzz is the tensor's principal value of largest size. A coupling is the size of eQVzz/h, for the isotope's tabulated quadrupole moment Q (Stone, IAEA, INDC(NDS)-0833, 2021).", "Spin–orbit coupling is left out, which can move the gradients at and beside In. In our tests it moved some heavy elements' by next to nothing, and Bi's in Bi₂Se₃ by over half."], "caution": "The crystal's structure or ground state is in some doubt; see the notes after the results.", "structure": {"cell": {"a": 3.823, "c": 7.975}, "sites": [["In", "1a", 0, 0, 0], ["Ge", "1a", 0, 0, 0.329], ["As", "1b", "1/3", "2/3", 0.468], ["S", "1c", "2/3", "1/3", 0.8502]], "relaxed_in": "r²SCAN+rVV10", "starting_structure": "a calculated one from the Alexandria database"}, "values": {"sites": {"In": {"Vzz_1e21_V_per_m2": -11.2, "asymmetry": 0.0, "isotope": "115In", "quadrupole_coupling_size_MHz": 210, "highest_NQR_line_MHz": 34.9}, "Ge": {"Vzz_1e21_V_per_m2": -2.66, "asymmetry": 0.0, "isotope": "73Ge", "quadrupole_coupling_size_MHz": 12.6, "highest_NQR_line_MHz": 2.1}, "As": {"Vzz_1e21_V_per_m2": -11.2, "asymmetry": 0.0, "Vzz_axis": "along c", "isotope": "75As", "quadrupole_coupling_size_MHz": 84.5, "highest_NQR_line_MHz": 42.3}, "S": {"Vzz_1e21_V_per_m2": -3.92, "asymmetry": 0.0, "isotope": "33S", "quadrupole_coupling_size_MHz": 6.58, "highest_NQR_line_MHz": 3.29}}}, "ground_state": {"method": "r²SCAN+rVV10", "program": "dft", "energy_above_hull_meV_per_atom": 56, "magnetic_order": "none"}, "notes_on_the_results": {"notes": ["By Löwdin's projections, As's p orbital along the axis of Vzz holds 1.29 electrons, and the two across it 1.02 each on average. These counts move charge from anions to cations, so they compare only between sites with like neighbours, and to about 0.03 electron. In our tests such counts followed large changes of a gradient, but not always those of about 10%.", "The remaining notes are on the crystal's structure and ground state.", "At its size, the gap in r²SCAN+rVV10 is typically 20 to 40% too narrow, by our tests, and can be under half the real one."]}, "run_times": {"this_property": ["r²SCAN+rVV10 single point with electric field gradients (4 atoms, 450 k-points): 11 s on 4 vCPUs (AMD EPYC).", "r²SCAN+rVV10 single point (4 atoms, 450 k-points): 13 s on 4 vCPUs (AMD EPYC).", "Together these used 96 vCPU-seconds."]}}